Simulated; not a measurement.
{"formula": "CeFe4P12", "space_group": "Im-3", "property": "the elastic constants, and the bulk, shear and Young's moduli", "method": {"name": "small strains, starting from the crystal as relaxed in vdW-DF-cx", "program": "VASP 6.6.1", "run_in": "vdW-DF-cx", "as_run": ["VASP strained the relaxed crystal, in vdW-DF-cx."], "in_general": "The cell is strained slightly along each independent direction, its atoms are relaxed, and the elastic constants are read from the stresses, in the ground state's own method and magnetic order. The moduli are Hill's means for a dense polycrystal at 0 K. They say how a perfect crystal gives at first, and nothing of when it yields or breaks. Our DFT code, VASP or ABINIT gives the forces and stresses, and our own scripts fit the constants to them. Outside our DFT code they also relax the atoms, and they correct VASP's stress for its cutoff."}, "notes": ["VASP strained the relaxed crystal, in vdW-DF-cx."], "values": {"bulk_modulus_in_GPa": 171, "shear_modulus_in_GPa": 140, "Young's_modulus_in_GPa": 330}, "structure": {"cell": {"a": 7.737}, "sites": [["Ce", "2a", 0, 0, 0], ["Fe", "8c", 0.25, 0.25, 0.25], ["P", "24g", 0, 0.1523, 0.3503]], "relaxed_in": "vdW-DF-cx", "starting_structure": "a calculated one from the Materials Project"}, "notes_on_the_results": {"notes": ["Elastic constants in GPa (atoms relaxed under strains of about 1%): C₁₁ = 375, C₁₂ = 68.9, C₄₄ = 132.", "A polycrystal, by Hill's mean: bulk modulus 171 GPa, shear modulus 140 GPa, Young's modulus 330 GPa, Poisson's ratio 0.18."]}, "run_times": {"this_calculation": ["The learned potential PET-OMat, finite-difference Hessian to precondition DFT's relaxation, 2 runs (17 atoms): 11 to 12 s each on 4 vCPUs (Intel Xeon).", "VASP, vdW-DF-cx relaxation in a fixed cell for the elastic constants, 2 runs (17 atoms, 9×9×9 k-mesh, 3 steps): 28 to 33 min each on 32 vCPUs.", "Together these used 33 vCPU-hours."]}}